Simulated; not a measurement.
{"formula": "LiCdInSe3", "space_group": "Cm", "property": "relaxed structure and formation energy", "method": {"name": "r²SCAN+rVV10", "program": "dft"}, "notes": ["A learned potential took the relaxation's first steps, and DFT finished it. No distortion of lower symmetry was looked for, except any that an order of spins or orbitals brings, so the crystal may be unstable against one.", "The hull is built from a list of measured and predicted phases of these elements, in the same method. Most of those were relaxed by a learned potential and then loosely by DFT, which in a few left the potential's cell as it was.", "A label such as Se1 counts that element's sites, in the structure's order.", "The formation energy is relative to bcc Li, hcp Cd, fcc In and trigonal Se.", "Our list of phases has no other structure of this formula, so none was compared.", "The gap in r²SCAN+rVV10 is typically 20 to 30% too narrow, by our tests."], "structure": {"cell": {"a": 14.008, "b": 4.215, "c": 5.971, "beta": 115.11}, "sites": [["Li", "2a", 0, 0, 0], ["Cd", "2a", 0.3386, 0, 0.3228], ["In", "2a", 0.6633, 0, 0.6369], ["Se", "2a", 0.1614, 0, 0.9007], ["Se", "2a", 0.5026, 0, 0.2223], ["Se", "2a", 0.8381, 0, 0.5898]], "relaxed_in": "r²SCAN+rVV10", "before_relaxation": {"source": "a calculated one, made by putting other elements into a structure from the Materials Project or the Crystallography Open Database and relaxing it with the learned potential PET-OMat", "space_group": "Cm", "cell": {"a": 14.236, "b": 4.281, "c": 6.089, "beta": 115.29}, "sites": [["Li", "2a", 0, 0, 0], ["Cd", "2a", 0.3381, 0, 0.3202], ["In", "2a", 0.6634, 0, 0.6331], ["Se", "2a", 0.1612, 0, 0.8965], ["Se", "2a", 0.5019, 0, 0.2214], ["Se", "2a", 0.8376, 0, 0.5858]]}}, "values": {"formation_energy_eV_per_atom": -0.917, "energy_above_hull_meV_per_atom": 9, "cohesive_energy_eV_per_atom": 3.2, "band_gap_eV": 1.54, "gap_is_direct": true, "least_direct_gap_eV": 1.54, "density_g_per_cm3": 4.9, "volume_Å3_per_atom": 26.6, "magnetic_order": "none", "dimensions_of_bonding": 3, "is_polar": true, "nearest_neighbours_Å": {"Li–Se": 2.48, "In–Se": 2.54, "Cd–Se": 2.61}, "neighbours": {"Li": "4 Se (2 at 2.48, 1 at 2.54 and 1 at 2.57 Å) [LiSe₄ tetrahedron, angles 107 to 116°]", "Cd": "4 Se (1 at 2.61, 2 at 2.64 and 1 at 2.68 Å) [CdSe₄ tetrahedron]", "In": "4 Se (1 at 2.54, 1 at 2.58 and 2 at 2.64 Å) [InSe₄ tetrahedron, angles 106 to 113°]", "Se1": "1 Li at 2.57 Å, 2 In at 2.64 Å and 1 Cd at 2.68 Å", "Se2": "2 Li at 2.48 Å, 1 In at 2.54 Å and 1 Cd at 2.61 Å", "Se3": "1 Li at 2.54 Å, 1 In at 2.58 Å and 2 Cd at 2.64 Å"}, "lowest_mixture_of_other_formulas": [{"formula": "LiInSe2", "space_group": "I-42d", "share_of_atoms": 0.667, "formation_energy_eV_per_atom": -1.027, "structure_is_from": "the Materials Project"}, {"formula": "CdSe", "space_group": "P6_3mc", "share_of_atoms": 0.333, "formation_energy_eV_per_atom": -0.726, "structure_is_from": "the Materials Project"}], "energy_above_that_mixture_meV_per_atom": 9}, "notes_on_the_results": {"notes": ["Through its 4 Se, Li shares corners with 2 Li (Li–Se–Li 116°), 5 Cd and 5 In. Through its 4 Se, Cd shares corners with 5 Li, 2 Cd (Cd–Se–Cd 106°) and 5 In. Through its 4 Se, In shares corners with 5 Li, 5 Cd and 2 In (In–Se–In 106°).", "No moments survive from a start with parallel spins.", "The band gap is direct, at Γ."], "on_the_method": {"known_error": "On compounds with a large volume per atom in our tests, it missed measured formation enthalpies by 0.06 eV per atom and volumes by 1.7% on average. Its competing phases and elements may have used any of our builds. Put on one zero, their energies agreed within 0.13 meV per atom in nine of ten, but about one magnetic run in fifty ended in another state."}}, "run_times": {"relaxation_and_ground_state": ["r²SCAN+rVV10 single point, 2 runs (6 atoms): 10 s (243 k-points) and 14 s (60 k-points, spin-polarised) on 4 vCPUs.", "r²SCAN+rVV10 relaxation (6 atoms, 60 k-points, 5 steps): 13 s on 4 vCPUs (Intel Xeon 6975P-C).", "r²SCAN+rVV10 single point with band energies, 2 runs (6 atoms, 64 k-points): 6 s (bands at 5 k-points) and 27 s (bands at 110 k-points) on 4 vCPUs (Intel Xeon 6975P-C).", "Together these used 4.7 vCPU-minutes."]}}